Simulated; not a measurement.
{"material": "amorphous Mo₅₉Ta₂₉Ni₁₂", "family": "amorphous metals", "design": {"base": "Mo", "second": "Ta", "second_percent": 29, "third": "Ni", "third_percent": 12, "fourth": null, "fourth_percent": 0}, "nominal_atomic_percent": {"Mo": 59.0, "Ni": 12.0, "Ta": 29.0}, "method": "One cell of this glass, which learned potentials quenched from the melt and DFT then relaxed. One cell's values scatter about the glass's. So fast a quench leaves more disorder than a real glass has, and the composition may really crystallise or unmix. VASP then calculated the cells in r²SCAN at one k-point, without spin. A cell counts as relaxed if no force is over 0.15 eV/Å. For the moduli, our DFT code relaxed the atoms of this cell further, to a tolerance of 0.01 eV/Å, in r²SCAN at one k-point, at VASP's volume and with spin treated as in VASP. No atom moved by more than 0.02 Å. Our DFT code then relaxed the atoms again under each of six strains, at ±1%. A cell gives no moduli if an atom then moves by over 0.15 Å. One k-point is coarse for a metal, so a finer mesh could move the moduli either way. The moduli are Voigt's averages, an upper bound. Neighbours are counted within the mean of their solid-angle shells, and their means are over the atoms. The mean bond length is over all those pairs. The check against measurements used each kind of bond's median instead, and not this mean. The formation energy is from the elements' crystals and molecules, whose runs had their own cutoff and k-meshes, with no correction.", "check_against_measurements": {"summary": "Against measurements on amorphous metals, this method's mean error, and its root-mean-square error in a change, were: density 3% high and 9% (31 cases); Young's modulus 9% low and 17% (58 cases, and 2 with no value). Over amorphous materials of all sorts, they were 1% high and 2% for 50 bond lengths, and 1% high and 13% for 53 coordination numbers. No formation energy or thermal conductivity was compared. Magnetisations were compared almost only for alloys rich in Fe, Co and Ni. The spins start parallel, so a dilute alloy can keep a moment here and really be no ferromagnet, as Co₄₅Y₅₅ did, with 0.12 T. Moduli for which DFT relaxed the atoms under strain, as here, weren't compared with measurements. In those that were, a learned potential proposed how the atoms shift, which relaxes them less fully, and so gives stiffer values. So this record's method is probably further below measured moduli, on average, than that comparison shows.", "properties": {"density": {"bar": "missed, with an error in a change of 9%, against a bar of 5.5% and 80% for predicting no change", "least_change_taken_as_resolved": "10%"}, "Young's modulus": {"bar": "unchecked", "least_change_taken_as_resolved": "22%"}}}, "atoms_in_the_cell": {"Mo": 60, "Ni": 12, "Ta": 30}, "density_g_per_cm3": 12.006, "youngs_modulus_gpa": 111.548, "mean_coordination": 12.686, "mean_bond_length_angstrom": 2.89, "formation_energy_ev_per_atom": 0.194, "bulk_modulus_gpa": 224.299, "shear_modulus_gpa": 39.357, "failures": [], "structure_from_the_learned_potential": {"cubic_cell_side_angstrom": 11.813, "positions_angstrom": {"Mo": [[11.454, 11.069, 3.177], [8.69, 9.566, 4.494], [1.281, 9.765, 1.448], [1.846, 10.316, 9.962], [1.814, 4.975, 11.505], [4.789, 6.798, 7.901], [1.559, 3.96, 5.286], [6.169, 9.207, 6.278], [9.394, 5.789, 8.744], [4.558, 11.274, 5.787], [6.071, 11.393, 8.091], [11.318, 9.905, 8.623], [1.584, 6.467, 4.548], [7.421, 1.425, 2.835], [8.2, 1.208, 7.246], [8.189, 3.041, 1.006], [3.821, 3.656, 7.411], [5.807, 6.639, 2.974], [1.003, 2.452, 7.353], [10.776, 7.453, 4.61], [7.882, 2.885, 5.461], [7.303, 7.068, 7.473], [1.055, 8.942, 4.116], [7.371, 5.569, 1.014], [3.873, 9.435, 8.018], [3.791, 10.609, 1.307], [0.206, 6.974, 1.845], [4.684, 0.626, 2.91], [5.597, 3.581, 2.172], [2.773, 10.747, 3.821], [6.922, 4.157, 8.256], [1.959, 5.347, 8.376], [11.258, 4.944, 3.986], [4.212, 5.004, 9.871], [6.982, 11.801, 5.058], [0.526, 1.026, 4.827], [9.428, 11.654, 9.383], [3.002, 1.49, 5.582], [9.134, 8.428, 9.473], [10.468, 8.977, 2.024], [9.006, 10.011, 11.526], [4.914, 2.084, 9.769], [10.825, 0.562, 7.131], [0.442, 0.928, 9.365], [5.645, 1.99, 7.157], [8.855, 4.404, 10.658], [6.108, 3.896, 11.189], [2.825, 2.689, 3.217], [9.305, 7.132, 0.119], [2.686, 0.523, 11.32], [8.747, 11.009, 2.331], [0.81, 2.419, 0.316], [3.967, 5.113, 3.847], [1.699, 0.73, 2.1], [7.453, 7.37, 4.829], [10.366, 1.383, 2.047], [11.57, 8.849, 11.191], [2.105, 7.836, 9.298], [1.783, 5.024, 2.268], [9.838, 7.787, 6.92]], "Ni": [[6.404, 9.001, 8.84], [7.011, 8.774, 11.11], [6.512, 10.607, 1.036], [0.261, 2.901, 3.007], [10.753, 2.957, 5.609], [7.282, 4.523, 3.669], [4.585, 7.844, 10.245], [3.287, 5.892, 6.204], [11.512, 7.312, 8.669], [8.423, 0.555, 0.254], [9.476, 3.29, 3.438], [7.001, 11.197, 10.444]], "Ta": [[11.697, 3.923, 9.722], [4.676, 10.464, 10.495], [3.783, 8.372, 5.412], [11.59, 5.296, 6.873], [5.887, 1.13, 0.406], [7.54, 1.874, 9.871], [7.775, 8.426, 1.909], [8.554, 10.226, 7.2], [2.423, 2.853, 9.726], [9.558, 0.657, 4.771], [10.779, 4.39, 1.084], [2.424, 7.701, 0.029], [1.207, 7.972, 6.824], [3.326, 0.488, 8.345], [4.372, 5.697, 0.807], [9.77, 3.062, 8.056], [5.729, 9.746, 3.453], [11.491, 6.348, 10.823], [11.089, 10.076, 5.775], [3.203, 7.918, 2.673], [1.753, 10.862, 6.674], [6.816, 6.5, 10.099], [10.171, 2.029, 11.039], [9.141, 6.153, 2.88], [5.225, 8.346, 0.815], [5.877, 5.116, 5.867], [3.573, 2.909, 0.548], [9.003, 5.225, 5.851], [11.423, 11.433, 0.056], [5.343, 2.517, 4.62]]}}, "structure_relaxed_by_dft": {"cubic_cell_side_angstrom": 11.803, "positions_angstrom": {"Mo": [[11.324, 11.024, 3.191], [8.656, 9.713, 4.552], [1.296, 9.713, 1.416], [1.859, 10.383, 9.916], [1.928, 4.988, 11.442], [4.837, 6.729, 7.895], [1.614, 3.946, 5.298], [6.24, 8.841, 6.063], [9.347, 5.768, 8.736], [4.511, 11.146, 5.735], [6.021, 11.197, 7.952], [11.33, 9.812, 8.392], [1.446, 6.487, 4.417], [7.396, 1.521, 2.9], [7.936, 1.024, 7.691], [8.199, 3.218, 1.126], [3.782, 3.706, 7.386], [5.501, 6.846, 3.35], [1.017, 2.444, 7.357], [10.465, 7.654, 4.255], [7.801, 2.85, 5.611], [7.426, 7.025, 7.445], [1.001, 8.944, 4.047], [7.019, 5.926, 1.142], [3.988, 9.373, 7.943], [3.834, 10.552, 1.254], [0.324, 6.921, 1.654], [4.686, 0.589, 2.91], [5.513, 3.56, 2.173], [2.741, 10.779, 3.779], [6.859, 4.132, 8.317], [1.851, 5.327, 8.504], [11.261, 4.994, 3.963], [4.236, 4.953, 9.832], [6.916, 11.79, 5.207], [0.516, 0.968, 4.832], [9.706, 11.527, 9.578], [2.942, 1.442, 5.717], [9.115, 8.418, 9.474], [10.514, 8.922, 1.872], [8.958, 10.057, 11.609], [5.108, 1.963, 9.715], [10.778, 0.614, 7.256], [0.521, 0.834, 9.496], [5.553, 1.999, 7.055], [8.932, 4.546, 10.847], [6.128, 3.964, 11.298], [2.825, 2.544, 3.319], [9.372, 7.133, 11.795], [2.804, 0.469, 11.31], [8.667, 11.096, 2.446], [0.908, 2.386, 0.309], [3.814, 5.159, 4.106], [1.682, 0.677, 2.069], [7.685, 7.221, 4.465], [10.332, 1.461, 2.175], [11.578, 8.966, 11.007], [2.072, 7.92, 9.087], [1.891, 4.866, 2.278], [9.733, 7.764, 6.694]], "Ni": [[6.422, 8.858, 8.759], [6.985, 8.86, 11.021], [6.55, 10.586, 0.938], [0.32, 2.89, 3.087], [10.832, 2.949, 5.537], [7.22, 4.579, 3.657], [4.611, 7.803, 10.19], [3.018, 6.067, 6.388], [11.391, 7.3, 8.539], [8.395, 0.636, 0.408], [9.401, 3.324, 3.544], [7.132, 11.387, 10.274]], "Ta": [[11.695, 3.821, 9.679], [4.81, 10.413, 10.459], [3.641, 8.371, 5.363], [11.564, 5.261, 6.856], [5.88, 1.134, 0.43], [7.744, 2.088, 10.118], [7.883, 8.452, 1.951], [8.532, 10.12, 7.29], [2.505, 2.779, 9.706], [9.438, 0.748, 4.954], [11.064, 4.373, 1.038], [2.516, 7.81, 11.647], [1.014, 7.958, 6.659], [3.406, 0.423, 8.324], [4.351, 5.679, 0.806], [9.629, 3.109, 7.886], [5.714, 9.749, 3.435], [11.645, 6.402, 10.68], [11.055, 10.209, 5.758], [3.164, 7.944, 2.596], [1.79, 10.718, 6.711], [6.817, 6.477, 10.197], [10.266, 2.028, 11.206], [9.23, 5.812, 2.543], [5.294, 8.295, 0.831], [5.853, 5.155, 5.928], [3.595, 2.837, 0.558], [8.936, 5.171, 5.798], [11.443, 11.452, 0.254], [5.29, 2.625, 4.576]]}}, "run_times": ["melt and quench on the learned potential PET-MAD-S 1.6, 6 runs (98 to 102 atoms): 4,236 to 5,233 s each on 4 vCPUs (Intel Xeon).", "tight r²SCAN relaxation in our DFT code, 6 runs (98 to 102 atoms): 61 to 140 s each on 16 vCPUs (AMD EPYC, Intel Xeon).", "r²SCAN relaxations in our DFT code at a strain of each sign, 24 runs (98 to 102 atoms): 102 to 384 s each on 16 vCPUs (AMD EPYC, Intel Xeon)."]}